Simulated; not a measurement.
{"formula": "Ag2Se", "space_group": "Fm-3m", "property": "plasma frequency and Fermi velocity", "method": {"name": "r²SCAN", "program": "The DFT code and BoltzTraP2 26.3.1", "known_error": "In our tests on 28 metals, its plasma frequencies missed the measured ones by 13% in the median and were mostly too high, most of all in the magnets Fe and FeSn, at 1.7 and 2.6 times the measured."}, "notes": ["The remaining notes are on the crystal's structure and ground state.", "r²SCAN puts Cu's and Ag's filled d levels too high, so such a compound's gap is typically 0.6 to 1.1 eV too narrow, and can close."], "caution": "Some of these results are doubtful; see the notes after them.", "values": {"plasma_frequency_eV": null, "rms_fermi_velocity_1e5_m_per_s": null, "resistivity_times_mean_free_path_1e-16_ohm_m2": null}, "structure": {"cell": {"a": 6.392}, "sites": [["Ag", "8c", 0.25, 0.25, 0.25], ["Se", "4a", 0, 0, 0]], "relaxed_in": "r²SCAN", "starting_structure": "a calculated one from the Materials Project"}, "ground_state": {"method": "r²SCAN", "program": "dft", "energy_above_hull_meV_per_atom": 39, "magnetic_order": "none"}, "notes_on_the_results": {"notes": ["BoltzTraP2 interpolated the bands from 641 irreducible k-points. The sums over the Fermi surface are at 300 K, without spin–orbit coupling. The plasma frequency is Drude's, unscreened. All electrons are taken to have one mean free path λ, which isn't calculated. Correlations that make electrons heavier are left out. The figures below failed a check, so they are only a guide, and aren't given as values.", "The plasma frequency is 0.26 eV in all directions. The root-mean-square velocity is 2.01 × 10⁵ m/s. On their own k-mesh, these sums have 0.014 states per eV and atom at the Fermi level.", "The resistivity times λ is 1600 × 10⁻¹⁶ Ω m² in all directions. A product of over 999 isn't given as a value, since it is only rough, and the k-mesh's noise can make it far too low.", "With under 0.02 states per eV and atom at the Fermi level the sums are unsure, since the k-meshes may miss or misjudge such small pockets of carriers. The valence and conduction bands overlap by next to nothing, if at all, so the number of carriers depends strongly on the temperature.", "The remaining notes are on the crystal's structure and ground state.", "The crystal's relaxation began in space group I4/mmm with 3 atoms in the primitive cell, and ended within 0.03 Å of the higher symmetry of space group Fm-3m.", "The crystal lies 39 meV per atom above another structure of this formula, a measured one (COD 2230972) in space group P2_12_12_1."]}, "run_times": {"this_property": ["r²SCAN single point with band energies, 5 runs (3 atoms, 9×9×9 k-mesh): from 10 s (bands at 102 k-points) to 15 s (bands at 320 k-points) on 4 vCPUs (Intel Xeon), summing to 66 s.", "BoltzTraP2, band interpolation and Boltzmann transport, 3 runs (3 atoms, 3 bands): from 4 s (102 irreducible k-points) to 8 s (641 irreducible k-points) on 4 vCPUs, summing to 16 s.", "Together these used 5.5 vCPU-minutes."]}}